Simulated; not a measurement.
{"material": "HfO2 with Mg on 3.12% of the cation sites and compensating vacancies on 1.56% of the O sites, as a (111) film at -3% biaxial strain", "series": ["Fluorite oxides with 1 Mg on cation sites and 1 anion vacancy, in a cell of 32 formula units, as a (111) film at -3% strain: the host changes", "HfO2 with 1 X on cation sites and 1 anion vacancy, in a cell of 32 formula units, as a (111) film at -3% strain: the element X changes", "HfO2 with 1 Mg on cation sites and 1 anion vacancy, in a cell of 32 formula units, as a (111) film: the strain changes"], "method": "Plane-wave PAW DFT in our DFT code, with static nuclei, in a neutral periodic cell of 32 formula units, Hf31MgO63. Structures were searched with the learned potential PET-MAD, which also proposed the steps, and relaxed on r²SCAN+rVV10's forces at the k-point (¼, ¼, ¼). Values in r²SCAN, PBEsol and LDA are each relaxed again in that functional, on its own lattice, and HSE06's are single points on the r²SCAN+rVV10 structures. Energies, gaps and charges are taken on four k-points that include Γ, after a search for lower electronic states, which also tries spin in the main method, and in the others if the gap is narrow. A gap is between the last filled and the first empty level there, a defect's included. The smooth cutoff is centred at 570 eV, or 510 eV in HSE06. The film is a bulk cell with no surfaces, whose plane is held at this strain from the same composition's stress-free polar phase (positive is tensile). It can stretch and shear out of that plane. The polar phase's long axis is a, its polar and spacer layers alternate along b, and its polar axis is c. Space groups are those of the pure oxides. Each phase was tested for a plateau by relaxing its atoms further, towards 0.001 eV/Å, and then its cell if they moved, and any fall of over 0.5 meV per formula unit was kept. The cations are in one fixed quasi-random arrangement. Coordinations are Hoppe's effective ones, with their weighted bond lengths. PET-MAD tried each compensating vacancy or guest anion on each site in turn, separately in each stress-free phase. The search for the tetragonal phase leans against forms in which Hf and Zr lose their eighth bond, and of two searches for a sevenfold phase, one that keeps it whole is preferred to one that half collapses. Each rival phase is clamped to the same plane, in the lowest of the orientations that fit it best. The polar phase has the film's named orientation, and is listed again in its own lowest one, which is the fair match for its rivals. Lattices are in the first one's axes. The orientations that are tried follow the pure phase's shape and symmetry, so with dopants or vacancies an untried one can lie lower. The other methods keep the main one's orientations, which needn't be their lowest, as the functionals differ in how far they favour a denser one. A phase that wasn't found may last in an orientation that fits less well. Two cells' levels are lined up by the mean electrostatic potential at their O atoms. There is no vibrational, surface or interface energy.", "known_errors": ["The checks against measurements give mean differences, for r²SCAN+rVV10 unless another method is named. Our marks were set beforehand. A value's is in brackets, and changes between compositions or stresses have to be within 50% of their size, with 80% going the right way.", "The polar phase's lattice constants, against measured ones of HfO2 with Ce, Y or Zr and of ZrO2: 0.6% off on 16 values (mark 1%). This met our marks.", "The HSE06 gap, against a film of Hf0.5Zr0.5O2: 6% too high on 1 value (mark 10%). This met our marks.", "The tetragonal phase's energy over the monoclinic's at 0 K, against the heats of that change in hot HfO2 and ZrO2: 28% too high on 2 values (mark 30%); the change is 98% off. This missed our marks.", "Whether the dopants with which one lab found a high remanent polarisation (Y, La, Sr, Ba, Nd, Sm and Er) favour polar over monoclinic HfO2, at 6.25%, more than those with a low one (Al, Ga, In, Mg, Co and Ni): 42 of 42 pairs go the right way. This met our marks. The order within either group wasn't tested.", "Which way HfO2's phases move with more Y, Sr, Ba, Mg or Ce, against experiment: 5 of 6 go the right way. This met our marks. The wrong one is Mg's.", "Other dopants weren't checked, nor the effects of vacancies or strain.", "VASP's r²SCAN+rVV10 differs by 6% on 23 energies (of 36 meV per formula unit on average).", "In undoped crystals, on 33 energies (of 47 meV per formula unit on average), the differences from the RPA are 6% for r²SCAN+rVV10, 33% for r²SCAN, 13% for PBEsol, 35% for LDA and 50% for HSE06.", "A doped cell's stress-free phases are searched twice, the second time harder. So a lower form may remain.", "Another quasi-random arrangement of the dopants changed 84 energies between phases by 24% on average, and 28 meV per formula unit at most."], "doubts": ["Some of these results are doubtful; see the notes after them."], "energy_over_the_polar_phase_meV_per_formula_unit": {"monoclinic (P2₁/c)": {"r²SCAN+rVV10": -11.4, "r²SCAN": -27.6, "PBEsol": -20.2, "HSE06": -45.4, "methods_agree_on_the_sign": "yes among these, but there is no value in LDA"}, "antipolar orthorhombic (Pbca)": {"r²SCAN+rVV10": -27.0, "r²SCAN": -23.4, "PBEsol": -23.3, "LDA": -25.1, "HSE06": -22.1, "methods_agree_on_the_sign": "yes"}, "tetragonal (P4₂/nmc)": {"r²SCAN+rVV10": -12.3, "r²SCAN": -19.6, "PBEsol": -22.6, "LDA": -16.9, "HSE06": -41.9, "methods_agree_on_the_sign": "yes"}, "best-oriented polar": {"r²SCAN+rVV10": 0.0, "r²SCAN": 0.0, "PBEsol": 0.0, "LDA": 0.0, "HSE06": 0.0, "methods_agree_on_the_sign": "too close to tell"}}, "lowest_of_these": {"r²SCAN+rVV10": "antipolar", "r²SCAN": "monoclinic", "PBEsol": "antipolar or tetragonal (within 2 meV)", "HSE06": "monoclinic", "note": "In r²SCAN+rVV10 a cell that isn't counted as its phase lies lower still: the Pbcn start's end."}, "changes": {"from": "HfO2 with Mg on 3.12% of the cation sites and compensating vacancies on 1.56% of the O sites, as a (111) film at 0% biaxial strain", "the monoclinic (P2₁/c) phase's energy over that of the polar phase in the film's named orientation, in meV per formula unit": {"r²SCAN+rVV10": -55.5, "r²SCAN": -51.3, "PBEsol": -54.4, "HSE06": -55.1, "methods_agree_on_the_sign": "yes among these, but there is no value in LDA", "note": "In the other case a cell that this rests on has partly collapsed towards another phase or variant, and a lower cell wasn't counted."}, "the antipolar orthorhombic (Pbca) phase's energy over that of the polar phase in the film's named orientation, in meV per formula unit": {"r²SCAN+rVV10": -11.9, "r²SCAN": -12.0, "PBEsol": -10.9, "LDA": -10.9, "HSE06": -11.6, "methods_agree_on_the_sign": "yes"}, "the tetragonal (P4₂/nmc) phase's energy over that of the polar phase in the film's named orientation, in meV per formula unit": {"r²SCAN+rVV10": -64.0, "r²SCAN": -71.5, "PBEsol": -68.8, "LDA": -59.3, "HSE06": -90.3, "methods_agree_on_the_sign": "yes", "note": "In the other case the tetragonal cell has lost many of its eighth bonds."}, "the best-oriented polar phase's energy over that of the polar phase in the film's named orientation, in meV per formula unit": {"r²SCAN+rVV10": 0.0, "r²SCAN": 0.0, "PBEsol": 0.0, "LDA": 0.0, "HSE06": 0.0, "methods_agree_on_the_sign": "too close to tell"}, "the polar phase's gap, in eV": {"r²SCAN+rVV10": 0.04, "r²SCAN": 0.04, "PBEsol": 0.04, "LDA": 0.02, "HSE06": 0.05, "methods_agree_on_the_sign": "too close to tell"}, "the polar phase's last filled and first empty levels, in eV": {"HSE06": [0.04, 0.09]}}, "phases": {"polar orthorhombic (Pca2₁)": {"search": "PET-MAD relaxed 17 starts, of which 17 kept this phase, and r²SCAN+rVV10 refined 1.", "r²SCAN+rVV10": {"a_b_c_A": [5.156, 4.971, 5.007], "angles_deg": [87.6, 87.8, 87.8], "volume_per_cation_site_A3": 32.01, "by_element": {"Mg": {"coordination": 5.5, "bond_A": 2.066, "bader_charge_e": 1.76}, "Hf": {"coordination": 6.7, "bond_A": 2.107, "bader_charge_e": 2.72}, "O": {"coordination": 3.4, "bond_A": 2.105, "bader_charge_e": -1.37}}, "mean_anion_shifts_from_fluorite_A": {"tetragonal_along_a": 0.334, "polar_along_c": 0.29, "antipolar_along_c": 0.289}, "mean_stress_in_the_plane_GPa": -13.0, "rms_shift_from_the_pure_phase_A": 0.1}, "r²SCAN": {"a_b_c_A": [5.171, 4.984, 5.024], "angles_deg": [87.6, 87.8, 87.8]}, "PBEsol": {"a_b_c_A": [5.154, 4.973, 5.007], "angles_deg": [87.6, 87.8, 87.8]}, "LDA": {"a_b_c_A": [5.109, 4.933, 4.962], "angles_deg": [87.6, 87.8, 87.8]}, "gap_eV": {"r²SCAN+rVV10": 4.23, "r²SCAN": 4.32, "PBEsol": 3.81, "LDA": 3.75, "HSE06": 5.42}, "lowest_sites_found": [{"what": "anion vacancy", "bonded_sites": ["Hf", "Hf", "Mg"], "nearest_dopant_A": 2.1}]}, "monoclinic (P2₁/c)": {"search": "PET-MAD relaxed 18 starts, of which 12 kept this phase, and r²SCAN+rVV10 refined 2.", "r²SCAN+rVV10": {"a_b_c_A": [5.007, 5.121, 5.307], "angles_deg": [82.9, 86.2, 87.8], "volume_per_cation_site_A3": 33.67, "by_element": {"Mg": {"coordination": 5.4, "bond_A": 2.073, "bader_charge_e": 1.76}, "Hf": {"coordination": 6.4, "bond_A": 2.104, "bader_charge_e": 2.72}, "O": {"coordination": 3.3, "bond_A": 2.107, "bader_charge_e": -1.37}}, "mean_stress_in_the_plane_GPa": -5.8}, "r²SCAN": {"a_b_c_A": [5.018, 5.138, 5.332], "angles_deg": [82.8, 86.1, 87.8]}, "PBEsol": {"a_b_c_A": [5.007, 5.125, 5.312], "angles_deg": [82.8, 86.1, 87.7]}, "gap_eV": {"r²SCAN+rVV10": 4.52, "r²SCAN": 4.59, "PBEsol": 4.08, "HSE06": 5.71}, "last_filled_and_first_empty_levels'_shifts_from_the_polar_phase_eV": {"HSE06": [0.0, 0.29]}, "lowest_sites_found": [{"what": "anion vacancy", "bonded_sites": ["Hf", "Hf", "Mg"], "nearest_dopant_A": 2.1}]}, "antipolar orthorhombic (Pbca)": {"search": "PET-MAD relaxed 20 starts, of which 20 kept this phase, and r²SCAN+rVV10 refined 2.", "r²SCAN+rVV10": {"a_b_c_A": [5.157, 4.945, 5.009], "angles_deg": [87.9, 87.8, 88.1], "volume_per_cation_site_A3": 31.88, "by_element": {"Mg": {"coordination": 5.7, "bond_A": 2.089, "bader_charge_e": 1.76}, "Hf": {"coordination": 6.7, "bond_A": 2.109, "bader_charge_e": 2.72}, "O": {"coordination": 3.4, "bond_A": 2.108, "bader_charge_e": -1.37}}, "mean_stress_in_the_plane_GPa": -12.2}, "r²SCAN": {"a_b_c_A": [5.17, 4.959, 5.024], "angles_deg": [87.8, 87.8, 88.1]}, "PBEsol": {"a_b_c_A": [5.156, 4.945, 5.009], "angles_deg": [87.9, 87.8, 88.1]}, "LDA": {"a_b_c_A": [5.113, 4.904, 4.965], "angles_deg": [87.9, 87.7, 88.0]}, "gap_eV": {"r²SCAN+rVV10": 4.38, "r²SCAN": 4.47, "PBEsol": 3.94, "LDA": 3.89, "HSE06": 5.55}, "last_filled_and_first_empty_levels'_shifts_from_the_polar_phase_eV": {"HSE06": [-0.07, 0.06]}, "lowest_sites_found": [{"what": "anion vacancy", "bonded_sites": ["Hf", "Hf", "Mg"], "nearest_dopant_A": 2.0}]}, "tetragonal (P4₂/nmc)": {"search": "PET-MAD relaxed 19 starts, of which 17 kept this phase, and r²SCAN+rVV10 refined 1.", "r²SCAN+rVV10": {"a_b_c_A": [5.231, 5.101, 5.107], "angles_deg": [85.2, 86.0, 85.6], "volume_per_cation_site_A3": 33.78, "by_element": {"Mg": {"coordination": 4.7, "bond_A": 2.051, "bader_charge_e": 1.77}, "Hf": {"coordination": 6.4, "bond_A": 2.117, "bader_charge_e": 2.72}, "O": {"coordination": 3.3, "bond_A": 2.119, "bader_charge_e": -1.37}}, "mean_stress_in_the_plane_GPa": 0.7, "rms_shift_from_the_pure_phase_A": 0.34, "share_of_Hf_and_Zr_with_eight_bonds_of_those_that_vacancies_allow": 0.0}, "r²SCAN": {"a_b_c_A": [5.255, 5.115, 5.121], "angles_deg": [85.2, 85.9, 85.6]}, "PBEsol": {"a_b_c_A": [5.232, 5.106, 5.112], "angles_deg": [85.0, 85.9, 85.6]}, "LDA": {"a_b_c_A": [5.175, 5.063, 5.068], "angles_deg": [85.0, 86.0, 85.7]}, "gap_eV": {"r²SCAN+rVV10": 4.24, "r²SCAN": 4.31, "PBEsol": 3.79, "LDA": 3.75, "HSE06": 5.4}, "last_filled_and_first_empty_levels'_shifts_from_the_polar_phase_eV": {"HSE06": [-0.08, -0.11]}, "lowest_sites_found": [{"what": "anion vacancy", "bonded_sites": ["Hf", "Hf", "Hf", "Mg"], "nearest_dopant_A": 2.1}]}, "non-polar orthorhombic (Pbcn)": {"search": "PET-MAD relaxed 2 starts, of which 0 kept this phase, and r²SCAN+rVV10 refined 1.", "not_found": "In r²SCAN+rVV10 it relaxed to a structure nearer to the tetragonal phase. It ended 0.34 Å rms from the pure tetragonal phase, with 0 atoms over 0.7 Å from its sites, and 39% of the way to the monoclinic phase. That end lies at -44.3 meV per formula unit from the polar phase."}, "best-oriented polar": {"search": "PET-MAD relaxed 21 starts, of which 21 kept this phase, and r²SCAN+rVV10 refined 2.", "r²SCAN+rVV10": {"a_b_c_A": [5.156, 4.971, 5.007], "angles_deg": [87.6, 87.8, 87.8], "volume_per_cation_site_A3": 32.01, "by_element": {"Mg": {"coordination": 5.5, "bond_A": 2.066, "bader_charge_e": 1.76}, "Hf": {"coordination": 6.7, "bond_A": 2.107, "bader_charge_e": 2.72}, "O": {"coordination": 3.4, "bond_A": 2.105, "bader_charge_e": -1.37}}, "mean_stress_in_the_plane_GPa": -13.0}, "r²SCAN": {"a_b_c_A": [5.171, 4.984, 5.024], "angles_deg": [87.6, 87.8, 87.8]}, "PBEsol": {"a_b_c_A": [5.154, 4.973, 5.007], "angles_deg": [87.6, 87.8, 87.8]}, "LDA": {"a_b_c_A": [5.109, 4.933, 4.962], "angles_deg": [87.6, 87.8, 87.8]}, "gap_eV": {"r²SCAN+rVV10": 4.23, "r²SCAN": 4.32, "PBEsol": 3.81, "LDA": 3.75, "HSE06": 5.42}, "last_filled_and_first_empty_levels'_shifts_from_the_polar_phase_eV": {"HSE06": [0.0, 0.0]}}}, "r²SCAN+rVV10_structure_of_the_polar_phase": {"cell_A": [[10.307, 0.21, 0.204], [0.175, 9.939, 0.204], [0.175, 0.21, 10.009]], "fractional_positions": {"Mg": "0.0290 0.0318 0.0166", "Hf": "0.0167 0.0060 0.4987; 0.9847 0.2413 0.2468; 0.9852 0.2388 0.7497; 0.0132 0.5114 0.0014; 0.0166 0.5033 0.4962; 0.9854 0.7474 0.2499; 0.9859 0.7330 0.7297; 0.2335 0.0132 0.2513; 0.2279 0.0101 0.7577; 0.2671 0.2407 0.9971; 0.2668 0.2374 0.5007; 0.2335 0.5126 0.2481; 0.2345 0.5093 0.7524; 0.2631 0.7481 0.9981; 0.2690 0.7405 0.4996; 0.5183 0.0083 0.9994; 0.5177 0.0073 0.5002; 0.4836 0.2407 0.2484; 0.4829 0.2382 0.7462; 0.5091 0.5026 0.0029; 0.5146 0.5049 0.5020; 0.4805 0.7424 0.2499; 0.4814 0.7425 0.7486; 0.7400 0.0135 0.2453; 0.7392 0.0125 0.7492; 0.7721 0.2365 0.9970; 0.7681 0.2383 0.4988; 0.7349 0.5073 0.2538; 0.7326 0.5073 0.7545; 0.7493 0.7343 0.0092; 0.7636 0.7381 0.5004", "O": "0.1347 0.1546 0.1279; 0.1198 0.1508 0.3777; 0.1290 0.1421 0.6244; 0.1277 0.1628 0.8737; 0.0640 0.4192 0.1867; 0.1873 0.4114 0.4307; 0.0668 0.4133 0.6841; 0.1863 0.4203 0.9381; 0.1266 0.6526 0.1217; 0.1204 0.6490 0.3740; 0.1315 0.6417 0.6188; 0.1100 0.6549 0.8721; 0.0661 0.9206 0.2031; 0.1896 0.9151 0.4381; 0.0616 0.9109 0.6871; 0.1648 0.9117 0.9339; 0.3845 0.1053 0.1252; 0.3702 0.1036 0.3753; 0.3810 0.1027 0.6272; 0.3708 0.1008 0.8753; 0.3174 0.3419 0.1795; 0.4383 0.3355 0.4365; 0.3144 0.3387 0.6818; 0.4368 0.3374 0.9293; 0.3791 0.6084 0.1266; 0.3685 0.6027 0.3757; 0.3820 0.6049 0.6278; 0.3631 0.6069 0.8764; 0.3149 0.8417 0.1801; 0.4381 0.8384 0.4338; 0.3112 0.8374 0.6847; 0.4351 0.8420 0.9326; 0.6312 0.1464 0.1217; 0.6219 0.1478 0.3731; 0.6301 0.1454 0.6218; 0.6212 0.1478 0.8736; 0.5653 0.4134 0.1891; 0.6864 0.4129 0.4363; 0.5668 0.4131 0.6886; 0.6860 0.4152 0.9386; 0.6239 0.6413 0.1288; 0.6176 0.6480 0.3775; 0.6299 0.6448 0.6276; 0.6116 0.6458 0.8796; 0.5733 0.9081 0.1798; 0.6878 0.9109 0.4269; 0.5683 0.9125 0.6842; 0.6956 0.9114 0.9305; 0.8842 0.1105 0.1256; 0.8705 0.1021 0.3741; 0.8829 0.1050 0.6239; 0.8735 0.1004 0.8738; 0.8149 0.3394 0.1809; 0.9358 0.3379 0.4322; 0.8127 0.3362 0.6833; 0.9335 0.3482 0.9275; 0.8766 0.6066 0.1261; 0.8677 0.6057 0.3742; 0.8802 0.5980 0.6252; 0.8670 0.6308 0.8765; 0.8239 0.8448 0.1630; 0.9377 0.8334 0.4405; 0.8153 0.8372 0.6828"}}, "notes_on_the_results": {"doubts": ["The cell that is listed as the monoclinic phase is strongly distorted, and lies 43% of the way to the tetragonal phase.", "In LDA, the monoclinic phase relaxed to a structure nearer to the tetragonal phase. It ended 0.34 Å rms from the pure tetragonal phase, with 0 atoms over 0.7 Å from its sites, and 39% of the way to the monoclinic phase.", "The cell that is listed as tetragonal is so only on average. It has distorted with the cell's own period, and only 0% of the Hf and Zr that could have eight bonds keep them. An undistorted tetragonal phase would lie higher."]}, "run_times": ["one phase's search with PET-MAD, and its r²SCAN+rVV10 relaxations in our DFT code, 5 runs (95 atoms): 520 to 981 s each on 4 vCPUs (AMD EPYC).", "one phase's search with PET-MAD, and its r²SCAN+rVV10 relaxations in our DFT code, 5 runs (95 atoms): 533 to 1,106 s each on 8 vCPUs (AMD EPYC).", "tighter r²SCAN+rVV10 relaxations of the phases in our DFT code, 6 runs (95 atoms): 55 to 131 s each on 8 vCPUs (AMD EPYC, Intel Xeon).", "one phase's r²SCAN+rVV10 relaxations in our DFT code as a clamped film, with starts and steps from PET-MAD, 6 runs (95 atoms): 198 to 363 s each on 8 vCPUs (AMD EPYC, Intel Xeon).", "r²SCAN+rVV10 single points in our DFT code, with a search for lower electronic states and Bader charges (95 atoms): 2,480 s on 8 vCPUs (AMD EPYC).", "the phases, bands and saddle relaxed again in r²SCAN, in our DFT code, with steps from PET-MAD (95 atoms): 2,175 s on 8 vCPUs (AMD EPYC).", "tighter r²SCAN relaxations of the phases in our DFT code (95 atoms): 254 s on 8 vCPUs (AMD EPYC).", "r²SCAN single points in our DFT code, with a search for lower electronic states (95 atoms): 1,280 s on 8 vCPUs (Intel Xeon).", "the phases, bands and saddle relaxed again in PBEsol, in our DFT code, with steps from PET-MAD (95 atoms): 1,830 s on 8 vCPUs (AMD EPYC).", "tighter PBEsol relaxations of the phases in our DFT code (95 atoms): 339 s on 8 vCPUs (Intel Xeon).", "PBEsol single points in our DFT code, with a search for lower electronic states (95 atoms): 635 s on 8 vCPUs (Intel Xeon).", "the phases, bands and saddle relaxed again in LDA, in our DFT code, with steps from PET-MAD (95 atoms): 1,943 s on 8 vCPUs (AMD EPYC).", "tighter LDA relaxations of the phases in our DFT code (95 atoms): 195 s on 8 vCPUs (AMD EPYC).", "LDA single points in our DFT code, with a search for lower electronic states (95 atoms): 311 s on 8 vCPUs (Intel Xeon).", "HSE06 single points in our DFT code, with a search for lower electronic states (95 atoms): 5,102 s on 16 vCPUs (Intel Xeon).", "HSE06 single points in our DFT code, with a search for lower electronic states, 3 runs (95 atoms): 16 to 86 s each on one H100."]}